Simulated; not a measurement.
{"formula": "LaNiO2", "space_group": "P4/mmm", "property": "the elastic constants, and the bulk, shear and Young's moduli", "method": {"name": "small strains, starting from the crystal as relaxed in PBE+U (U = 6.2 eV on Ni)", "program": "our DFT code", "run_in": "PBE+U", "as_run": ["Our DFT code strained the relaxed crystal, in PBE+U."], "in_general": "The cell is strained slightly along each independent direction, its atoms are relaxed, and the elastic constants are read from the stresses, in the ground state's own method and magnetic order. The moduli are Hill's means for a dense polycrystal at 0 K. They say how a perfect crystal gives at first, and nothing of when it yields or breaks. Our DFT code, VASP or ABINIT gives the forces and stresses, and our own scripts fit the constants to them. Outside our DFT code they also relax the atoms, and they correct VASP's stress for its cutoff."}, "notes": ["Our DFT code strained the relaxed crystal, in PBE+U."], "caution": "Some of these results are doubtful; see the notes after them.", "values": {"bulk_modulus_in_GPa": 134, "shear_modulus_in_GPa": 55, "Young's_modulus_in_GPa": 144}, "structure": {"cell": {"a": 4.056, "c": 3.32}, "sites": [["La", "1a", 0, 0, 0], ["Ni", "1d", 0.5, 0.5, 0.5], ["O", "2e", 0, 0.5, 0.5]], "relaxed_in": "PBE+U (U = 6.2 eV on Ni)", "starting_structure": "a calculated one from the Materials Project"}, "notes_on_the_results": {"notes": ["Elastic constants in GPa (atoms relaxed under strains of about 1%, x along a and y in the plane of a and b): C₁₁ = 277, C₁₂ = 121, C₁₃ = 48.9, C₃₃ = 237, C₄₄ = 24.4, C₆₆ = 88.0.", "A polycrystal, by Hill's mean: bulk modulus 134 GPa, shear modulus 54.5 GPa, Young's modulus 144 GPa, Poisson's ratio 0.32. The crystal is so anisotropic that the mean is only a rough guide, since Reuss's and Voigt's bounds put the shear modulus between 43.4 and 65.6 GPa."]}, "run_times": {"this_calculation": ["Our DFT code, PBE+U relaxation in a fixed cell for the elastic constants, 5 runs (8 atoms, 13×13×13 k-mesh, spin-polarised, 1 step): 13 to 54 s each on 16 vCPUs, summing to 3.0 min."]}}